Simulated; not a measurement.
{"formula": "HfTiAu6", "space_group": "Pmm2", "property": "orbital make-up of the electronic states", "method": {"name": "r²SCAN, with Löwdin's projections of the states", "program": "our DFT code", "known_error": "In our tests on 61 crystals, our DFT code and VASP agreed within 0.05 eV on a centre and 1 point on a share nine times in ten, but another choice of orbitals often changes a share by 10 to 60% of itself, and typically moves a centre by 0.1 eV, or by 0.3 for an early metal's d and 0.7 for a metal's p."}, "notes": ["Our DFT code projects the states on free atoms' orbitals, made orthogonal by Löwdin's method, and our own script averages over energy, so counts and shares are approximate.", "A shell's centre is the mean energy of the middle 80% of its filled states, over all its element's atoms, and its marks are the means around their 10% and 90% points. Its count includes its share of the bonds, so a formally empty shell has one too.", "Energies are from the Fermi level, and states are counted down to −12 eV, or −17 for Hf 5d and Ti 3d. A shell may have gaps between its marks, so its centre is a mean and needn't be a level. Weight in a distant band can pull a mark far out, and the centre too.", "Densities of states are of both spins, and are converged to about 5%, except beside narrow peaks and in dips. Those at the Fermi level are averaged over about 0.1 eV, so beside a steep edge they take in its tail.", "The rest of the states lies in shells that aren't named, such as most elements' outer s, or in no orbital, as between the atoms. Most metals' empty p shells aren't projected on, so their neighbours' counts and shares take in part of that weight.", "These states are calculated without spin–orbit coupling, which would split Au 5d and Hf 5d."], "caution": "The crystal's structure or ground state is in some doubt; see the notes after the results.", "values": {"filled_shells": {"Hf 5d": {"electrons_per_atom": 3.1, "centre_eV": -3.42, "lower_mark_eV": -7.0, "upper_mark_eV": -0.5}, "Ti 3d": {"electrons_per_atom": 2.9, "centre_eV": -2.07, "lower_mark_eV": -6.2, "upper_mark_eV": -0.2}, "Au 5d": {"electrons_per_atom": 9.6, "centre_eV": -5.1, "lower_mark_eV": -6.8, "upper_mark_eV": -3.2}}, "states_at_the_fermi_level_per_eV_per_atom": 0.4, "mean_states_per_eV_per_atom_in_ranges_from_the_fermi_level": {"−1.5 to 0 eV": 0.43, "−0.3 to 0 eV": 0.43, "0 to 0.3 eV": 0.44, "0 to 1.5 eV": 0.77}, "shares_at_the_fermi_level_percent": {"Ti 3d": 38, "Hf 5d": 24, "Au 5d": 14, "the rest": 25}, "states_at_the_fermi_level_per_eV_per_atom_of_its_element": {"Hf 5d": 0.76, "Ti 3d": 1.19, "Au 5d": 0.072}}, "structure": {"cell": {"a": 4.773, "b": 5.991, "c": 4.884}, "sites": [["Hf", "1a", 0, 0, 0], ["Ti", "1d", 0.5, 0.5, 0.3224], ["Au", "1b", 0, 0.5, 0.0117], ["Au", "1c", 0.5, 0, 0.3212], ["Au", "2g", 0, 0.2553, 0.4982], ["Au", "2h", 0.5, 0.2549, 0.828]], "relaxed_in": "r²SCAN", "starting_structure": "a calculated one from the Open Quantum Materials Database"}, "ground_state": {"method": "r²SCAN", "program": "our DFT code", "energy_above_hull_meV_per_atom": 26, "magnetic_order": "ferromagnetic", "kind_of_order_is_decided_in_this_method": false}, "notes_on_the_results": {"notes": ["Within 1.5 eV of the Fermi level the density of states, per eV and atom and averaged over about 0.1 eV, is highest (1.20) at +1.20 eV. Within 1.5 eV of the Fermi level it is lowest (0.31) at the lower end of that range.", "The remaining notes are on the crystal's structure and ground state.", "The magnetic order is undecided, since the lowest states are too close to rank with confidence. DFT often gives a metal weak moments that the real one lacks, so this one's may not be real."]}, "run_times": {"this_property": ["Our DFT code, r²SCAN single point with density of states (8 atoms, 336 k-points, 2,156-point k-mesh for the density of states, spin-polarised): 2.0 min on 16 vCPUs (AMD EPYC)."]}}